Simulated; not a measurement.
{"material": "amorphous SiO₂/largely crystalline HfO₂ with an oxide layer of 50% Sn and 50% Te", "family": "dipole layers between amorphous silica and largely crystalline hafnia", "design": {"dopant": "Sn", "codopant": "Te", "share": 50}, "added_cations_1e14_per_cm2": {"Sn": 3.63, "Te": 3.63}, "method": "Learned potentials made this structure. NEP89 quenched the two films, and PET-MAD relaxed them, and then, with every mass set to 25 u, melted the middle of the stack at 5000 K, held it at 3200 K for 4.5 ps, cooled it to 1400 K in 9 ps and then to 100 K, and relaxed it. r²SCAN at 500 eV (PAW, Γ point, dipole correction) then relaxed it for up to 12 steps, towards 0.12 eV/Å. Atoms tagged 0 stayed where the potentials put them, and those tagged 2 moved as one body. The undoped stacks' and crystalline oxides' values were calculated beforehand in the DFT code, with the same PAW files. A threshold shift is the vacuum step of a blank, which is the same stack with a layer of HfO₂, less this stack's.", "check_against_measurements": "This method missed its check: for six elements, differences between mean shifts were 0.32 V off, where 0.25 was allowed and predicting no change gives 0.44. That supports a large change's direction, and not its size. The other quantities are unchecked. No measured shift was compared for Sn. No measured shift was compared for Te.", "limits": "There is no silicon channel, gate metal or fixed charge, and the layer was put at the interface by hand. The potentials have no explicit long-range electrostatics. PET-MAD's energies favour large dipoles more than r²SCAN's do, so it probably exaggerates differences between layers. The slab's free faces can set its gap. The melt's height is fixed by an assumed volume for each oxide, which the added thickness mostly repeats.", "note": "This is one small glass. Its step scatters from glass to glass by 0.6 to 1.2 V, depending on the layer, so only the mean of many is a prediction. A state's shares are as the DFT code divides it among the atoms, and another division would give other shares.", "zero_of_the_shifts": "The blank only adds HfO₂ to HfO₂, which should shift nothing, yet its vacuum step lies 0.26 ± 0.05 V from that of the stack with no layer, for an unknown cause. So the zero of these shifts is unsure by about that much, and those from the blank were mostly more negative than the measured ones.", "threshold_shift_of_all_cells_V": {"mean": -0.39, "standard_error": 0.078, "cells": 126, "mean_from_the_stack_with_no_layer": -0.134}, "r2SCAN": {"vacuum_step_hafnia_less_silica_eV": -0.222, "slab_gap_eV": 2.883, "highest_filled_state_shares": {"O": 0.93, "Si": 0.0, "Hf": 0.06, "Sn": 0.0, "Te": 0.01}, "lowest_empty_state_shares": {"O": 0.57, "Si": 0.03, "Hf": 0.04, "Sn": 0.3, "Te": 0.07}, "threshold_shift_V": -0.232, "largest_force_left_eV_per_angstrom": 0.853, "dopants": {"Sn": {"effective_coordination_number": 5.17, "oxygen_bond_angstrom": 2.029, "share_of_its_oxygens_on_Si": 0.16, "share_of_its_oxygens_on_Hf": 0.58}, "Te": {"effective_coordination_number": 3.3, "oxygen_bond_angstrom": 1.915, "share_of_its_oxygens_on_Si": 0.14, "share_of_its_oxygens_on_Hf": 0.5}}, "Si_O_Si_bridges": 44, "oxygens_on_one_Si": 8, "O_O_bonds": 0}, "structure_from_the_learned_potentials": {"cell_angstrom": [10.5, 10.5, 30.0], "elements": "O O Si Si Si O O O Si O O Si O O Si O Si O Si Si O O O O O Si O Si O O O O Si O Si Si O O Si O O O O Si O O O O O O Si O O Si O O O O O O Si O Si O Si Si O O O Si Si O O O O O O O Hf O O Hf O Hf O Hf Hf O Hf O Hf Hf O O Hf O O O Hf O O O O O O Hf O O Hf O O Hf O O Hf O Hf O Hf O Hf Hf Hf O Hf O Hf O O O Hf O O O O O O O O O Hf O O Hf Sn O O O Te O O O O O Sn Sn O O O Sn O O O Te Te O O Te", "tags": "111000111001100110111010000111100000001000100111101011110011111010111000221111211121221112211211222122211221112111112111122122111212121122111112111111111111111111111111", "positions_angstrom": [[7.104, 6.994, 11.96], [9.479, 0.644, 10.869], [0.555, 6.093, 11.171], [5.177, 0.056, 6.985], [10.236, 8.836, 7.37], [8.065, 0.122, 8.684], [2.577, 4.24, 12.322], [5.324, 9.108, 10.832], [7.3, 3.842, 14.099], [1.141, 4.42, 7.764], [4.697, 5.555, 5.804], [1.393, 3.365, 11.604], [7.534, 5.434, 13.991], [2.021, 5.082, 5.399], [1.091, 3.98, 6.198], [3.243, 5.742, 14.471], [2.934, 5.733, 12.904], [6.965, 6.523, 6.947], [9.035, 10.001, 9.8], [4.829, 5.027, 9.574], [1.181, 6.3, 9.673], [5.476, 10.496, 8.548], [8.02, 6.711, 9.376], [4.266, 1.364, 6.585], [8.49, 2.088, 6.955], [3.159, 6.142, 5.93], [2.283, 10.496, 5.614], [5.248, 0.117, 10.144], [0.26, 4.501, 11.335], [1.929, 2.705, 10.221], [4.945, 6.66, 9.845], [9.384, 10.019, 6.575], [2.674, 8.983, 6.128], [4.204, 9.258, 6.705], [2.622, 1.268, 6.598], [8.585, 3.684, 6.611], [8.774, 4.814, 7.792], [2.877, 6.382, 7.517], [2.362, 1.219, 9.742], [6.706, 0.15, 6.378], [2.934, 7.616, 5.246], [1.292, 8.655, 6.959], [2.946, 8.457, 11.098], [8.154, 0.487, 7.106], [1.854, 2.555, 6.019], [8.21, 8.955, 10.696], [3.244, 4.739, 9.431], [0.666, 2.086, 12.361], [8.762, 3.312, 14.547], [9.471, 7.399, 7.178], [5.792, 2.704, 11.648], [7.084, 4.106, 6.02], [8.17, 8.089, 14.082], [0.367, 0.594, 11.709], [6.167, 1.273, 10.912], [4.183, 6.55, 12.193], [10.009, 3.853, 5.765], [5.543, 4.683, 8.168], [1.556, 6.59, 12.418], [9.696, 6.906, 11.383], [8.237, 7.361, 10.838], [5.783, 7.28, 14.429], [4.394, 7.704, 10.989], [2.164, 1.002, 8.158], [7.121, 6.937, 13.6], [2.068, 5.464, 8.58], [2.08, 0.923, 16.524], [5.439, 3.955, 10.657], [4.798, 5.504, 17.048], [8.352, 6.4, 7.81], [6.032, 5.204, 6.694], [10.206, 9.215, 8.951], [9.372, 3.258, 23.11], [1.866, 10.119, 22.491], [10.358, 1.646, 21.389], [7.697, 6.847, 19.465], [9.555, 0.052, 19.334], [10.366, 5.925, 18.878], [3.308, 8.519, 22.939], [5.178, 9.212, 20.226], [10.193, 5.04, 21.171], [0.865, 6.634, 17.322], [9.95, 8.602, 24.754], [5.94, 3.539, 21.972], [1.897, 1.524, 24.416], [3.078, 1.482, 22.753], [5.813, 3.753, 17.204], [5.042, 5.617, 21.9], [8.655, 4.956, 19.488], [4.126, 3.301, 22.905], [8.683, 1.339, 22.905], [0.61, 10.363, 20.807], [2.184, 6.964, 18.962], [6.807, 4.675, 23.65], [6.065, 10.477, 21.759], [1.9, 8.482, 17.034], [9.763, 6.952, 22.868], [7.209, 7.665, 24.681], [5.934, 6.539, 23.729], [4.204, 0.174, 18.414], [9.877, 10.094, 22.614], [1.501, 3.474, 22.616], [1.978, 8.57, 24.569], [6.789, 2.103, 22.974], [0.435, 9.806, 12.706], [0.623, 6.845, 24.329], [1.72, 6.734, 22.631], [4.912, 1.639, 21.085], [3.515, 5.285, 18.875], [2.401, 4.999, 20.721], [1.889, 4.949, 24.639], [3.883, 2.009, 19.355], [4.753, 8.538, 17.172], [3.829, 0.87, 10.242], [4.239, 7.14, 15.567], [6.248, 1.742, 18.132], [8.716, 5.162, 22.87], [0.07, 6.586, 15.505], [0.834, 3.259, 20.595], [8.704, 1.423, 16.79], [1.024, 6.702, 20.669], [3.02, 5.095, 22.93], [0.508, 3.307, 24.31], [9.646, 3.072, 19.359], [8.379, 8.462, 23.276], [9.892, 1.342, 24.598], [3.553, 8.68, 19.132], [10.39, 8.365, 20.415], [7.554, 1.17, 20.75], [7.376, 10.255, 23.273], [8.232, 1.607, 18.939], [9.913, 5.133, 24.65], [7.617, 4.373, 21.109], [5.393, 8.31, 22.492], [7.43, 6.776, 22.289], [7.576, 8.954, 21.058], [3.938, 6.685, 23.991], [4.304, 10.443, 23.177], [9.537, 8.122, 17.503], [4.062, 2.682, 17.224], [6.062, 7.348, 20.763], [1.901, 10.014, 19.23], [7.546, 4.036, 18.131], [0.684, 10.192, 24.203], [8.636, 8.683, 19.319], [7.236, 9.87, 18.253], [2.652, 2.822, 14.699], [0.227, 3.261, 16.366], [9.786, 1.959, 15.37], [4.652, 6.824, 19.4], [3.17, 8.441, 14.478], [6.986, 3.173, 12.649], [2.203, 5.121, 17.161], [1.432, 0.21, 10.561], [2.263, 9.037, 12.872], [9.496, 8.194, 15.464], [2.772, 8.188, 21.023], [2.344, 1.651, 20.822], [2.902, 0.45, 13.086], [2.176, 3.08, 16.709], [2.109, 3.102, 18.842], [4.52, 2.488, 12.658], [0.081, 9.81, 15.408], [3.919, 1.544, 14.197], [0.918, 10.123, 17.274], [4.837, 3.83, 19.462], [6.23, 3.47, 15.255], [5.709, 10.394, 17.248]]}, "structure_after_r2SCAN": {"cell_angstrom": [10.5, 10.5, 30.0], "elements": "O O Si Si Si O O O Si O O Si O O Si O Si O Si Si O O O O O Si O Si O O O O Si O Si Si O O Si O O O O Si O O O O O O Si O O Si O O O O O O Si O Si O Si Si O O O Si Si O O O O O O O Hf O O Hf O Hf O Hf Hf O Hf O Hf Hf O O Hf O O O Hf O O O O O O Hf O O Hf O O Hf O O Hf O Hf O Hf O Hf Hf Hf O Hf O Hf O O O Hf O O O O O O O O O Hf O O Hf Sn O O O Te O O O O O Sn Sn O O O Sn O O O Te Te O O Te", "tags": "111000111001100110111010000111100000001000100111101011110011111010111000221111211121221112211211222122211221112111112111122122111212121122111112111111111111111111111111", "positions_angstrom": [[7.216, 6.776, 11.936], [9.45, 0.629, 10.833], [0.569, 6.028, 11.14], [5.177, 0.056, 6.985], [10.236, 8.836, 7.37], [8.065, 0.122, 8.684], [2.563, 4.102, 12.388], [5.261, 9.013, 10.827], [7.716, 3.418, 13.85], [1.141, 4.42, 7.764], [4.697, 5.555, 5.804], [1.404, 3.294, 11.579], [7.976, 5.023, 13.829], [2.021, 5.082, 5.399], [1.091, 3.98, 6.198], [3.127, 5.712, 14.501], [2.881, 5.605, 12.916], [6.965, 6.523, 6.947], [9.011, 9.966, 9.796], [4.828, 4.98, 9.58], [1.196, 6.304, 9.661], [5.476, 10.496, 8.548], [8.03, 6.692, 9.36], [4.266, 1.364, 6.585], [8.49, 2.088, 6.955], [3.159, 6.142, 5.93], [2.283, 10.496, 5.614], [5.232, 0.015, 10.134], [0.288, 4.432, 11.253], [1.987, 2.664, 10.213], [4.922, 6.601, 9.886], [9.384, 10.019, 6.575], [2.674, 8.983, 6.128], [4.204, 9.258, 6.705], [2.622, 1.268, 6.598], [8.585, 3.684, 6.611], [8.774, 4.814, 7.792], [2.877, 6.382, 7.517], [2.384, 1.173, 9.736], [6.706, 0.15, 6.378], [2.934, 7.616, 5.246], [1.292, 8.655, 6.959], [2.882, 8.348, 11.196], [8.154, 0.487, 7.106], [1.854, 2.555, 6.019], [8.199, 8.901, 10.696], [3.238, 4.714, 9.422], [0.688, 2.014, 12.307], [9.169, 2.785, 14.225], [9.471, 7.399, 7.178], [5.944, 2.588, 11.502], [7.084, 4.106, 6.02], [8.454, 7.614, 14.1], [0.363, 0.548, 11.62], [6.236, 1.127, 10.819], [4.134, 6.385, 12.191], [10.009, 3.853, 5.765], [5.543, 4.683, 8.168], [1.513, 6.458, 12.438], [9.74, 6.878, 11.35], [8.27, 7.304, 10.824], [6.023, 6.695, 14.321], [4.322, 7.616, 11.041], [2.164, 1.002, 8.158], [7.384, 6.504, 13.539], [2.068, 5.464, 8.58], [2.606, 0.163, 16.073], [5.489, 3.864, 10.585], [5.299, 4.704, 16.892], [8.352, 6.4, 7.81], [6.032, 5.204, 6.694], [10.206, 9.215, 8.951], [9.951, 2.484, 22.748], [2.446, 9.344, 22.13], [10.927, 0.858, 21.021], [8.298, 6.129, 19.058], [10.161, -0.681, 18.902], [10.933, 5.177, 18.506], [3.888, 7.744, 22.578], [5.772, 8.506, 19.895], [10.743, 4.284, 20.799], [1.458, 5.78, 16.949], [10.53, 7.828, 24.393], [6.514, 2.77, 21.631], [2.476, 0.749, 24.054], [3.657, 0.708, 22.392], [6.293, 3.03, 16.923], [5.606, 4.854, 21.54], [9.197, 4.197, 19.105], [4.705, 2.526, 22.544], [9.263, 0.565, 22.544], [1.198, 9.613, 20.466], [2.746, 6.257, 18.601], [7.387, 3.9, 23.289], [6.635, 9.729, 21.434], [2.637, 7.65, 16.563], [10.342, 6.178, 22.507], [7.789, 6.891, 24.319], [6.513, 5.764, 23.368], [4.719, -0.554, 18.116], [10.456, 9.319, 22.253], [2.081, 2.7, 22.255], [2.557, 7.796, 24.208], [7.375, 1.33, 22.615], [0.408, 9.809, 12.632], [1.202, 6.07, 23.968], [2.3, 5.96, 22.269], [5.488, 0.866, 20.759], [4.135, 4.608, 18.567], [2.917, 4.234, 20.354], [2.469, 4.175, 24.277], [4.449, 1.254, 19.059], [5.366, 7.908, 16.948], [3.835, 0.798, 10.248], [4.366, 7.081, 15.266], [6.736, 0.981, 17.954], [9.296, 4.388, 22.509], [0.384, 5.522, 15.282], [1.364, 2.499, 20.263], [9.037, 0.813, 16.435], [1.573, 5.929, 20.304], [3.6, 4.32, 22.569], [1.088, 2.532, 23.949], [10.178, 2.325, 19.031], [8.959, 7.687, 22.914], [10.472, 0.567, 24.236], [4.162, 7.955, 18.841], [10.96, 7.62, 20.035], [8.159, 0.397, 20.422], [7.956, 9.481, 22.912], [8.795, 0.851, 18.622], [10.492, 4.358, 24.289], [8.171, 3.63, 20.719], [5.973, 7.536, 22.131], [8.013, 6.011, 21.926], [8.178, 8.198, 20.672], [4.518, 5.911, 23.63], [4.884, 9.668, 22.816], [10.217, 7.451, 17.082], [4.567, 1.885, 16.946], [6.698, 6.623, 20.415], [2.36, 9.224, 18.688], [8.072, 3.305, 17.778], [1.264, 9.417, 23.842], [9.237, 7.953, 18.912], [7.827, 9.17, 17.899], [3.13, 2.484, 14.603], [0.648, 2.527, 16.143], [10.133, 1.399, 15.068], [5.228, 6.162, 19.102], [3.773, 8.524, 14.146], [7.267, 2.978, 12.35], [2.714, 4.259, 16.992], [1.393, 0.162, 10.456], [2.19, 8.951, 12.989], [10.089, 7.251, 15.048], [3.29, 7.522, 20.652], [2.911, 0.773, 20.482], [2.969, 0.323, 12.875], [2.614, 2.278, 16.532], [2.548, 2.139, 18.555], [4.716, 2.377, 12.555], [0.972, 8.58, 14.745], [4.233, 1.153, 13.919], [1.578, 9.279, 16.857], [5.359, 3.081, 19.177], [6.664, 2.895, 14.956], [6.273, 9.755, 16.982]]}, "run_times": ["melt and quench of 2 cells with the learned potential PET-MAD, 64 runs (168 atoms): 2,907 to 5,144 s each on 4 vCPUs (AMD EPYC).", "r²SCAN relaxation, 128 runs (168 atoms): 144 to 926 s each on 16 vCPUs (AMD EPYC, Intel Xeon).", "HSE06 single point, 4 runs (168 atoms): 432 to 620 s each on 16 vCPUs (AMD EPYC)."]}